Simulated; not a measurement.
{"formula": "TlCaPS4", "space_group": "P2_1/m", "property": "band gap", "method": {"name": "HSE06, without phonons or spin–orbit coupling, but for the values that name the coupling", "program": "dft", "known_error": "In our tests on 150 semiconductors to which it gave 1 to 4 eV, HSE06 missed the measured gap by 0.3 eV on average, and was up to about 1 eV too narrow in ionic ones."}, "notes": ["HSE06's band edges were sought on its k-mesh, at points where the ground state's bands lie at or near their edges, and where its own levels pointed to a narrower gap. So a place that symmetry doesn't fix is usually taken from those bands, and is only rough.", "The change that spin–orbit coupling makes to the gap is from HSE06 made self-consistent with it.", "In our tests on 16 gaps under 4 eV, HSE06 with the coupling was 0.2 eV narrower than measured on average, and it can be 1 eV narrower in an ionic crystal.", "Coordinates of k are in the reciprocal axes of the conventional cell."], "structure": {"cell": {"a": 6.442, "b": 6.535, "c": 8.452, "beta": 107.7}, "sites": [["Tl", "2e", 0.2328, 0.25, 0.4302], ["Ca", "2e", 0.2625, 0.25, 0.9482], ["P", "2e", 0.7072, 0.25, 0.8136], ["S", "2e", 0.8875, 0.25, 0.0588], ["S", "2e", 0.8961, 0.25, 0.66], ["S", "4f", 0.4976, 0.5019, 0.2296]], "relaxed_in": "r²SCAN+rVV10", "starting_structure": "a calculated one from the Alexandria database"}, "values": {"band_gap_eV": 3.01, "gap_type": "indirect", "valence_top_at": "near k = (0, 0.25, 0.5)", "conduction_bottom_at": "Γ", "least_direct_gap_eV": 3.07, "least_direct_gap_at": "Γ", "band_gap_with_spin_orbit_eV": 2.91, "least_direct_gap_with_spin_orbit_eV": 2.98}, "ground_state": {"method": "r²SCAN+rVV10", "program": "dft", "energy_above_hull_meV_per_atom": 0, "band_gap_eV": 2.41, "band_gap_with_spin_orbit_eV": 2.33, "magnetic_order": "none"}, "run_times": {"this_property": ["HSE06 single point with band energies, 2 runs (14 atoms): 17 s (12 k-points, bands at 1 k-point) and 23 s (30 k-points, bands at 7 k-points) on 16 vCPUs (Intel Xeon).", "HSE06 single point with band energies (14 atoms, 30 k-points, bands at 3 k-points): 18 s on 16 vCPUs (Intel Xeon).", "HSE06+SOC single point with band energies (14 atoms, 12 k-points, bands at 1 k-point): 69 s on 16 vCPUs (Intel Xeon).", "Together these used 34 vCPU-minutes."]}}